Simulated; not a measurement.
{"formula": "Hf2TiAuC", "space_group": "P4/mmm", "property": "relaxed structure and formation energy", "method": {"name": "r²SCAN", "program": "our DFT code", "known_error": "On alloys and other crystals with few anions or none in our tests, it missed measured formation enthalpies by 0.05 eV per atom and volumes by 1.5% on average. Its competing phases and elements may have used any of our builds. Put on one zero, their energies agreed within 0.13 meV per atom in nine of ten, but about one magnetic run in fifty ended in another state."}, "notes": ["A learned potential took the relaxation's first steps, and DFT finished it. No distortion of lower symmetry was looked for, except any that an order of spins or orbitals brings, so the crystal may be unstable against one.", "The values with spin–orbit coupling rest on a further run, with no atom moved. All the others leave it out. In our tests on six compounds, our DFT code and VASP differed by 0.01 eV per atom on average in the coupling's effect on the formation energy.", "The hull is built from a list of measured and predicted phases of these elements, in the same method. Most of those were relaxed by a learned potential and then loosely by DFT, which in a few left the potential's cell as it was.", "In our tests the cohesive energies of 22 transition metals missed by 0.4 eV per atom on average, and a compound carries its elements' errors in proportion.", "The states at the Fermi level are averaged over about 0.1 eV.", "Our list of phases has no other structure of this formula, so none was compared."], "structure": {"cell": {"a": 4.436, "c": 4.191}, "sites": [["Hf", "2e", 0, 0.5, 0.5], ["Ti", "1a", 0, 0, 0], ["Au", "1c", 0.5, 0.5, 0], ["C", "1b", 0, 0, 0.5]], "relaxed_in": "r²SCAN", "before_relaxation": {"source": "a calculated one from the Alexandria database", "space_group": "P4/mmm", "cell": {"a": 4.456, "c": 4.214}, "sites": [["Hf", "2e", 0, 0.5, 0.5], ["Ti", "1a", 0, 0, 0], ["Au", "1c", 0.5, 0.5, 0], ["C", "1b", 0, 0, 0.5]]}}, "values": {"formation_energy_eV_per_atom": -0.687, "energy_above_hull_meV_per_atom": 64, "cohesive_energy_eV_per_atom": 6.38, "band_gap_eV": 0.0, "states_at_fermi_level_per_eV_per_atom": 0.36, "unenhanced_sommerfeld_coefficient_mJ_per_K2_per_mol_of_atoms": 0.86, "density_g_per_cm3": 12.36, "volume_Å3_per_atom": 16.49, "magnetic_order": "none", "formation_energy_with_spin_orbit_eV_per_atom": -0.71, "band_gap_with_spin_orbit_eV": 0.0, "states_at_fermi_level_with_spin_orbit_per_eV_per_atom": 0.35, "dimensions_of_bonding": 3, "is_polar": false, "nearest_neighbours_Å": {"Ti–C": 2.1, "Hf–C": 2.22, "Hf–Au": 3.05}, "neighbours": {"Hf": "2 C at 2.22 Å (180° apart), 4 Ti at 3.05 Å, 4 Au at 3.05 Å and 4 Hf at 3.14 Å", "Ti": "2 C at 2.10 Å (180° apart), 8 Hf at 3.05 Å and 4 Au at 3.14 Å", "Au": "8 Hf at 3.05 Å and 4 Ti at 3.14 Å [cuboctahedron]", "C": "2 Ti at 2.10 Å and 4 Hf at 2.22 Å [CTi₂Hf₄ octahedron]"}, "lowest_mixture_of_other_formulas": [{"formula": "Hf3AuC", "space_group": "Cmcm", "share_of_atoms": 0.667, "formation_energy_eV_per_atom": -0.766, "structure_is_from": "OQMD"}, {"formula": "Ti3AuC", "space_group": "Pm-3m", "share_of_atoms": 0.333, "formation_energy_eV_per_atom": -0.721, "structure_is_from": "Alexandria"}], "energy_above_that_mixture_meV_per_atom": 64}, "notes_on_the_results": {"notes": ["The formation energy is relative to hcp Hf, ω-Ti (lower in r²SCAN than its usual form), fcc Au and graphite.", "No lower state came from starting with parallel or opposed spins."]}, "run_times": {"relaxation_and_ground_state": ["The learned potential PET-MAD, first guess at the structure, which DFT may not use (5 atoms): 16 s on 4 vCPUs (AMD EPYC).", "Our DFT code, r²SCAN single point, 11 runs: from 7 s (5 atoms, 384 k-points, light settings) to 25 s (10 atoms, 192 k-points, spin-polarised, light settings) on 4 vCPUs (AMD EPYC), summing to 2.5 min.", "Our DFT code, r²SCAN relaxation (5 atoms, 432 k-points, 5 steps): 15 s on 4 vCPUs (AMD EPYC).", "Our DFT code, r²SCAN single point with band energies (5 atoms, 588 k-points, bands at 249 k-points): 13 s on 4 vCPUs (AMD EPYC).", "Our DFT code, r²SCAN single point with density of states (5 atoms, 250 k-points, 2,000-point k-mesh for the density of states): 13 s on 4 vCPUs (AMD EPYC).", "Our DFT code, r²SCAN+SOC single point with density of states (5 atoms, 250 k-points, 2,000-point k-mesh for the density of states): 15 s on 16 vCPUs (AMD EPYC).", "Together these used 18 vCPU-minutes."]}}